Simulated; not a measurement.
{"step": "CH3C(CH)NCCH* → CH3C(C)NCCH* + H*", "face": "CoSi(100)", "about": "Part of a network of reactions for the thermal atomic layer deposition of CoSi on itself. The slab was cut from the crystal at rev-vdW-DF2's lattice (a = 4.419 Å), and is 7.5 Å thick, with its lowest 50% of atoms held and Co and Si outermost. In rev-vdW-DF2 it had the lowest surface energy, by only 1 to 3%, of 29 endings of 6 low-index faces that aren't polar, each in its smallest cell, at chemical potentials midway between those of the film's equilibria with its two neighbouring solids. In rev-vdW-DF2's tests of this slab with Cl, CO and an adatom, a finer k-mesh than the energies' moved an energy of adsorption by up to 0.008 eV (0.5%), a wider cell (where the site was the same) by 0.005 eV (0.3%), and more held layers by 0.01 eV (0.7%), where the percentages are of those energies' mean size. The clean slab has no moment in rev-vdW-DF2, but r²SCAN+rVV10 has a magnetic state that is 20 meV an atom lower, which isn't used.", "method": "Plane-wave PAW DFT in our DFT code. rev-vdW-DF2 made the structures and vibrations, from starts that learned potentials proposed, and r²SCAN+rVV10, optB88-vdW and RPBE are single points on those structures. optB88-vdW is close kin to rev-vdW-DF2, so their agreement shows little, and RPBE has no dispersion, so it binds large fragments too weakly. A star marks what is adsorbed. Each fragment is alone in its cell on a clean face, where a film that grows is crowded and rough. Energies are electronic, with no zero-point energy unless they say so. The slab is Co48Si48, with its lowest 48 atoms held, in a cell of 1.17 nm² by 25 Å, with a dipole correction. Its k-mesh is 2×2 shifted for structures and 3×3 for energies, which are extrapolated from a Gaussian smearing of 0.2 eV. Each energy had a search for lower electronic states. rev-vdW-DF2's also tested for a magnet, and the other methods have spin only where it found one. Wavenumbers are with the slab held still, so by the reduced mass the stretch of a bond to one of its atoms is too low, by up to about half where that atom is much the lighter. Reactants and products are each at their lowest found, and apart, from runs that aren't among those timed here. Atoms count as bonded within 1.22 times the sum of their covalent radii plus 0.1 Å, and hollows of different stacking aren't told apart.", "search": "The learned potential PET-MAD began 18 scans and 40 guesses with the bonds half made, and refined the lowest, which it also tried at 24 other places. Another learned potential climbed from 32 copies of the lowest tops. DFT tried 2 of the lowest paths, and a lower one may exist. Moves between sites and conformers are taken to be faster than the step. One calculator jumped between all these structures, which is the likely cause of any warning on its trajectory's energy.", "known_errors": ["Against 15 barriers of small molecules on Ru, Rh, Ir and NiAl, derived from measurements (three are those of functionals that match molecular beams, one of them RPBE), the mean absolute error was 0.41 eV (46% of the mean size) in rev-vdW-DF2, 0.50 (55%) in r²SCAN+rVV10, 0.35 (39%) in optB88-vdW and 0.16 (18%) in RPBE. On average rev-vdW-DF2 put the 7 from the gas 0.56 eV (77%) too low, the 5 splittings on the surface 0.29 eV (31%) too low and the 3 recombinations 0.28 eV (22%) too high. In rev-vdW-DF2, 29 differences between them of over 0.2 eV (0.87 on average) were 58% off, and 86% had the right sign. So rev-vdW-DF2 missed our pass mark (0.2 eV and 25%, with differences under 50% off and 85% right in sign). RPBE met it. Trends between faces are barely tested. No measured case had a halogen, a precursor or a large ligand, or was on Mo or a silicide.", "A random 162 steps were searched again on PET-MAD alone, about three times as hard and from another seed. In rev-vdW-DF2 its top was over 0.1 eV lower (about 14% of a typical barrier) in 24, and that much higher in 11. Only 10 of the lower ones were converged saddles that lead to the products, and those were at most 0.5 eV lower.", "As a test of the program alone, VASP made r²SCAN+rVV10 single points on the same structures for 1099 steps of smaller fragments without spin. Its barriers differed from our DFT code's by a mean 0.004 eV (0.6% of their mean size), and by at most 0.03."], "outcome": "The top is a saddle that was converged on DFT's forces, with a negative curvature along its mode. DFT relaxations from its two sides gave the structures before and after it. Those could stop at 0.05 eV/Å, so either may be a shelf and no true minimum.", "top_above_the_reactants_eV": {"rev-vdW-DF2": 1.28, "r²SCAN+rVV10": 1.26, "optB88-vdW": 1.36, "RPBE": 1.48, "range": "0.22 eV, 16% of their mean size (0.10 eV without RPBE)"}, "reaction_energy_eV": {"rev-vdW-DF2": 0.61, "r²SCAN+rVV10": 0.51, "optB88-vdW": 0.67, "RPBE": 0.88, "range": "0.37 eV, 55% of their mean size (0.16 eV without RPBE)", "signs": "agree"}, "rates": {"about": "By transition-state theory, at kT/h over the highest in free energy of the top and the two sides, with no tunnelling, diffusion or count of equivalent paths. Where two fragments meet, a constant is per site, and is to be multiplied by both coverages. The adsorbate's atoms vibrate harmonically on a rigid slab, with imaginary modes and those under 50 cm⁻¹ raised to that, which understates the entropy of what is loosely bound.", "°C": [200, 300, 400], "forward": {"rev-vdW-DF2_zero_point_change_to_the_top_eV": -0.17, "rev-vdW-DF2_prefactor_over_the_top_at_300_°C_per_s": "1.0e+13", "log10_rate_constant_per_s": {"rev-vdW-DF2": [1.0, 3.2, 4.7], "r²SCAN+rVV10": [1.3, 3.4, 4.9], "optB88-vdW": [0.2, 2.5, 4.1], "RPBE": [-1.1, 1.4, 3.2], "range": [2.4, 2.0, 1.7], "range_without_RPBE": [1.1, 0.9, 0.8]}}, "backward": {"rev-vdW-DF2_zero_point_change_to_the_top_eV": -0.05, "rev-vdW-DF2_prefactor_over_the_top_at_300_°C_per_s": "1.1e+13", "log10_rate_constant_per_s": {"rev-vdW-DF2": [6.3, 7.5, 8.4], "r²SCAN+rVV10": [5.5, 6.9, 7.8], "optB88-vdW": [6.0, 7.3, 8.2], "RPBE": [7.0, 8.1, 8.9], "range": [1.5, 1.2, 1.1], "range_without_RPBE": [0.8, 0.6, 0.6]}}}, "in_rev-vdW-DF2": {"apart": {"CH3C(CH)NCCH*": "C to 1 Co and 1 Si (×2); C to 1 Co", "CH3C(C)NCCH*": "C to 2 Co and 2 Si; C to 1 Co; C to 1 Co and 1 Si", "H*": "H to 1 Co and 1 Si"}, "along_the_path": {"before": {"eV_against_the_top_on_the_structures_mesh": -0.55, "parting_C6–H7_Å": 1.11, "bonded": "C to 1 Co and 1 Si (×2); C to 1 Co"}, "top": {"eV_against_the_top_on_the_structures_mesh": 0.0, "parting_C6–H7_Å": 1.72, "bonded": "C to 1 Co and 1 Si; C to 1 Co; C to 2 Co and 1 Si; H to 1 Co"}, "after": {"eV_against_the_top_on_the_structures_mesh": -0.07, "parting_C6–H7_Å": 2.23, "bonded": "C to 1 Co and 1 Si; C to 1 Co; C to 2 Co and 1 Si; H to 1 Co"}}, "at_the_top": {"bonds_to_the_slab_Å": {"C1–Si(s)": [1.93], "C1–Co(s)": [2.07], "C3–Co(s)": [1.86], "C6–Si(s)": [1.84], "C6–Co(s)": [1.9, 2.24], "H7–Co(s)": [1.5]}, "own_bonds_Å": {"C1–C3": 1.4, "C3–N4": 1.29, "N4–C5": 1.36, "C5–C6": 1.42, "C5–C8": 1.5}, "bader_charge_e": -1.82, "bader_charges_e": {"C1": -0.71, "C3": 0.45, "N4": -1.17, "C5": 0.49, "C6": -0.97, "C8": 0.02}, "work_function_eV": {"clean": 4.79, "with_it": 4.73}, "d_band_centre_of_the_bonded_atoms_when_clean_eV": -1.15, "largest_move_of_a_slab_atom_Å": 0.22, "wavenumbers_cm-1": "598i 81 117 134 180 249 293 314 365 410 422 511 533 546 628 683 748 867 984 987 1022 1062 1260 1301 1345 1412 1418 1565 1928 2922 2934 2968 3036", "structure_Å": "C1 0.00 0.00 1.61; H2 -0.85 -0.57 2.03; C3 -0.07 1.39 1.75; N4 -0.33 2.36 2.55; C5 -1.07 3.45 2.20; C6 -1.97 3.42 1.10; H7 -3.10 4.64 1.54; C8 -0.97 4.65 3.09; H9 -0.04 4.62 3.67; H10 -1.82 4.67 3.79; H11 -1.02 5.58 2.50; Si(s) 0.97 -0.90 0.21; Co(s) -0.08 1.17 -0.09; Co(s) -0.77 3.73 -0.77; Si(s) -2.28 2.01 -0.04; Co(s) -3.19 4.44 0.05"}}, "run_times": ["a search for a fragment's poses with the learned potential PET-MAD (107 atoms): 787 s on 16 vCPUs (AMD EPYC).", "a search for a step's saddles with the learned potential PET-MAD (107 atoms): 1,156 s on 16 vCPUs (AMD EPYC).", "rev-vdW-DF2 search for a saddle and its ends in our DFT code, with the learned potential PET-MAD choosing the steps (107 atoms): 747 s on 16 vCPUs (AMD EPYC).", "rev-vdW-DF2 relaxation of a slab in our DFT code (96 atoms): 26 s on 16 vCPUs (AMD EPYC).", "rev-vdW-DF2 single point on a slab in our DFT code, with a search for lower electronic states, 3 runs (96 to 107 atoms): 18 to 1,949 s each on 16 vCPUs (AMD EPYC, Intel Xeon).", "r²SCAN+rVV10 single point on a slab in our DFT code, with a search for lower electronic states, 2 runs (96 to 107 atoms): 173 to 178 s each on 16 vCPUs (AMD EPYC).", "optB88-vdW single point on a slab in our DFT code, with a search for lower electronic states, 2 runs (96 to 107 atoms): 42 to 63 s each on 16 vCPUs (AMD EPYC).", "RPBE single point on a slab in our DFT code, with a search for lower electronic states, 2 runs (96 to 107 atoms): 36 to 44 s each on 16 vCPUs (AMD EPYC).", "searches for saddles and their ends with a learned potential, and not DFT (107 atoms): 27 s on one shared H100.", "rev-vdW-DF2 force constants of an adsorbate by finite differences in our DFT code, 2 runs (107 atoms): 460 to 2,179 s each on 16 vCPUs (AMD EPYC, Intel Xeon)."]}